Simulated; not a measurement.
{"formula": "Sc2Co5ZnSi2", "space_group": "P4/mbm", "property": "a calculation that gave no result", "of": {"calculation": "magnetocrystalline anisotropy", "settings": {"functional": "r2SCAN", "self-consistent": false}}, "method": {"name": "magnetocrystalline anisotropy, for the crystal as relaxed in r²SCAN", "program": "dft"}, "notes": ["The remaining notes are on the crystal's structure and ground state.", "r²SCAN puts the magnetic metals Cr, Fe and Co too low in energy beside many of their compounds, so one that has been made can seem unstable, most of all where that element is among its competing phases.", "r²SCAN can give a metal moments that are too large, or that the real one lacks, and can choose the wrong order."], "structure": {"cell": {"a": 9.122, "c": 3.157}, "sites": [["Sc", "4g", 0.174, 0.674, 0], ["Co", "2c", 0, 0.5, 0.5], ["Co", "8j", 0.0664, 0.2094, 0.5], ["Zn", "2a", 0, 0, 0], ["Si", "4g", 0.3771, 0.8771, 0]], "relaxed_in": "r²SCAN", "starting_structure": "a calculated one from the Alexandria database"}, "ground_state": {"method": "r²SCAN", "program": "dft", "energy_above_hull_meV_per_atom": 120, "magnetic_order": "antiferromagnetic"}, "notes_on_the_results": {"notes": ["The anisotropy is not settled, since spin–orbit coupling cants the spins or mixes the levels too strongly for second variation to hold. Second variation gives K = 106.70 MJ/m³, which isn't given as a value. Spin–orbit coupling is added to the collinear state by second variation. In r²SCAN the spin moments within atomic spheres are Co2 ±1.04 μB. The finest k-mesh has 1,296 points, with 147 empty bands and a smearing of 0.1 eV."]}, "run_times": {"this_calculation": ["r²SCAN single point with force-theorem magnetic anisotropy, 2 runs (20 atoms, 162 k-points, spin-polarised): 59 s and 9.1 min (1,296-point k-mesh for the non-self-consistent bands) on 16 vCPUs.", "pymatgen, Ewald sums of magnetic dipoles: 1 s on 4 vCPUs (AMD EPYC).", "Together these used 2.7 vCPU-hours."]}}